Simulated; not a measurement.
{"formula": "ZnO", "space_group": "P6_3mc", "property": "the optical frequencies, with the atoms that move in each", "method": {"name": "lattice dynamics at Γ, starting from the crystal as relaxed in SCAN", "program": "VASP 6.6.1", "run_in": "SCAN", "as_run": ["VASP calculated the vibrations at Γ from displacements in SCAN, for the relaxed crystal."], "in_general": "The harmonic frequencies at the zone centre of the primitive cell are calculated in the ground state's own method and magnetic order, for a metal or an insulator. They leave out the longitudinal shift, anharmonicity and the rest of the zone, so they can't show that a crystal is stable. Against 15 or more crystals' measurements, r²SCAN's and HSE06's highest frequency was typically 2 or 3% off, more if soft. Our DFT code gives the force constants, or VASP the forces on displaced atoms, from which our own scripts take them. The scripts impose the crystal's symmetry and the acoustic sum rule, and find the modes."}, "notes": ["VASP calculated the vibrations at Γ from displacements in SCAN, for the relaxed crystal."], "values": {"lowest_optical_vibration_at_Γ_in_cm⁻¹": 93, "highest_vibration_at_Γ_without_the_longitudinal_shift_in_cm⁻¹": 548}, "structure": {"cell": {"a": 3.23, "c": 5.206}, "sites": [["Zn", "2b", "1/3", "2/3", 0], ["O", "2b", "1/3", "2/3", 0.3793]], "relaxed_in": "SCAN", "starting_structure": "a measured one from the Crystallography Open Database"}, "notes_on_the_results": {"notes": ["Optical vibrations at Γ in cm⁻¹, each with the element that has the largest share of its kinetic energy: 93 (×2, 85% Zn), 261 (99% Zn), 380 (80% O), 394 (×2, 80% O), 423 (×2, 85% O), 548 (99% O). In a polar crystal these are the transverse frequencies.", "Each element's frequency in cm⁻¹, if one of its atoms moved in every primitive cell, all in step, with the other atoms held, as a root mean square over sites and directions: Zn 195 and O 402. That leaves out the forces between an atom and its own copies, the nearest 3.2 Å away, so an atom that moved alone could be far faster. The root mean square of all the frequencies at Γ, with the three acoustic ones as zero, is 316 cm⁻¹."]}, "run_times": {"this_calculation": ["VASP, SCAN forces in one displaced cell for Γ phonons, 4 runs (4 atoms, 600 k-points): 61 s to 1.7 min each on 16 vCPUs, summing to 5.0 min."]}}